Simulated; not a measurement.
{"subject": "Segregation of Nb in place of Rh to the Σ5 (310)[001] symmetric tilt boundary of RhAl (CsCl type)", "series": ["Guests in place of Rh at the Σ5 (310)[001] symmetric tilt boundary of RhAl (CsCl type), in which the guest changes", "Nb in place of Rh at the grain boundaries of RhAl (CsCl type), in which the boundary changes"], "method": "Plane-wave PAW r²SCAN, at a cutoff of 450 eV, with no spin–orbit coupling, zero-point energy or entropy. The periodic cell has 156 sites and one guest for every 0.84 nm² of the boundary, 8.9 Å from its images. Its size is fixed, and its second boundary, whose atoms are held, is 12.7 Å away. The learned potential PET-MAD proposed forms at the boundary from 34 starts. r²SCAN relaxed 4 of those forms, mostly the likeliest to be lowest. The perfect crystal, in a cell of 128 sites, was searched likewise. Throughout, the perfect crystal included, the guest replaces one Rh atom. It may prefer another sort of site, which isn't compared here. A guest beside a vacancy wasn't tried, and a large one may lie lower there. Relaxations ran to 0.015 eV/Å, looser than the program's default, on 5 k-points with a Gaussian smearing of 0.25 eV. Each energy is a single point on 27 k-points, at a smearing of 0.15 eV, with a search for lower electronic states, extrapolated to no smearing. In those the program solves a few k-points and interpolates to the rest, which isn't its default, and the search's trials take a coarser mesh. The other cells' meshes are about as dense. The other methods are such single points on r²SCAN's lowest structures, scaled to their own volume of RhAl: PBEsol (360 eV, lengths × 0.9977) and RPBE (360 eV, lengths × 1.0142). Neighbours are an element's atoms up to 1.25 times as far as its nearest. A Bader charge is left out where the program warned that the basins are ill-defined. A segregation energy is a form's energy less that of the guest's lowest form in the perfect crystal, so a negative one means that the boundary binds it. Whether the guest would dissolve or precipitate isn't tested.", "known_errors": "In our tests on 6 cases in conducting compounds, twice the area moved the lowest segregation energy by 0.03 eV on average (3% of the mean size, and at most 0.05 eV), and the change in the work of separation by 0.02 eV on average (2% of the mean size, and at most 0.03 eV). Harder searches on other potentials found a form over 0.05 eV lower, in the bulk or at the boundary, in 1 of 20 random cases, and on the faces in 1 of 20. The wider cells were of NiAl, RuAl and TiN, the searches were in those, ZrN and TaN, and neither had a silicide or an antisite.", "lab_check": "Too few measurements could be compared to pass or fail our segregation energies in conducting compounds. Against the only one, a loosely measured free energy in NiAl, r²SCAN bound the guest too strongly, by 438% of the measured size.", "clean_boundary": {"method": "r²SCAN", "crystal": "CsCl type", "sigma": 5, "disorientation_deg": 36.87, "energy_J_m2": 1.503, "excess_volume_A": 0.47, "work_of_separation_J_m2": 3.5, "roomiest_hole_radius_A": 2.24, "roomiest_hole_radius_in_the_bulk_A": 1.67, "repeat_in_coincidence_cells": 1, "found_by": "A search of 1,000 trials on interatomic potentials, ranked by the learned PET-MAD, varied the grains' slide, the boundary's number of atoms and its repeat, at the crystal's composition. r²SCAN relaxed the lowest candidates, and this is the lowest of those that ended soundly, or the simplest that ties with it."}, "in_the_perfect_crystal": [{"form": "in place of Rh", "r²SCAN": {"site_without_the_guest": {"neighbours": "8 Al at a mean 2.58 Å and 6 Rh at a mean 2.98 Å", "Voronoi_volume_A3": 13.2}, "guest_to_neighbours_A": {"Al": [2.65, 2.65, 2.65, 2.65, 2.65, 2.65, 2.65, 2.65], "Rh": [3.0, 3.0, 3.0, 3.0, 3.0, 3.0]}, "guest_Voronoi_volume_A3": 14.1, "largest_move_of_the_host_A": 0.07, "guest_Bader_charge_e": -0.4, "guest_Hirshfeld_moment_muB": 1.25}, "PBEsol": {"guest_Hirshfeld_moment_muB": 0.0}, "RPBE": {"guest_Hirshfeld_moment_muB": 0.68}}], "at_the_boundary": [{"form": "in place of Rh, on the plane (the roomiest site)", "such_places_per_nm2": 3.56, "r²SCAN": {"site_without_the_guest": {"neighbours": "8 Al at a mean 2.66 Å and 6 Rh at a mean 3.14 Å", "Voronoi_volume_A3": 15.0}, "guest_off_that_site_A": 0.44, "guest_to_neighbours_A": {"Al": [2.71, 2.72, 2.72, 2.72, 2.9, 2.9, 2.9, 2.9], "Rh": [2.83, 2.83, 3.02, 3.02, 3.32, 3.32]}, "guest_Voronoi_volume_A3": 16.4, "largest_move_of_the_host_A": 0.2, "guest_Hirshfeld_moment_muB": 0.0, "segregation_energy_eV": -1.79}, "PBEsol": {"guest_Hirshfeld_moment_muB": 0.0}, "RPBE": {"guest_Hirshfeld_moment_muB": 0.0}}, {"form": "in place of Rh, 1.3 Å from the plane", "such_places_per_nm2": 7.13, "r²SCAN": {"site_without_the_guest": {"neighbours": "6 Al at a mean 2.56 Å and 5 Rh at a mean 2.87 Å", "Voronoi_volume_A3": 14.3}, "guest_off_that_site_A": 0.36, "guest_to_neighbours_A": {"Rh": [2.35, 2.91, 2.92], "Al": [2.71, 2.71, 2.81, 2.81, 2.83, 2.83]}, "guest_Voronoi_volume_A3": 16.2, "largest_move_of_the_host_A": 0.2, "guest_Bader_charge_e": 0.7, "guest_Hirshfeld_moment_muB": 0.4, "segregation_energy_eV": -1.15}}, {"form": "in place of Rh, 2.1 Å from the plane", "such_places_per_nm2": 7.13, "r²SCAN": {"site_without_the_guest": {"neighbours": "8 Al at a mean 2.61 Å and 5 Rh at a mean 2.98 Å", "Voronoi_volume_A3": 13.9}, "guest_off_that_site_A": 0.33, "guest_to_neighbours_A": {"Rh": [2.62, 3.02, 3.02, 3.22], "Al": [2.68, 2.68, 2.74, 2.74, 2.77, 2.77, 2.82, 2.83]}, "guest_Voronoi_volume_A3": 15.9, "largest_move_of_the_host_A": 0.27, "guest_Bader_charge_e": 0.15, "guest_Hirshfeld_moment_muB": 0.0, "segregation_energy_eV": -0.49}}, {"form": "in place of Rh, 3.1 Å from the plane (the tightest site)", "such_places_per_nm2": 7.13, "r²SCAN": {"site_without_the_guest": {"neighbours": "8 Al at a mean 2.58 Å and 6 Rh at a mean 3.01 Å", "Voronoi_volume_A3": 13.3}, "guest_to_neighbours_A": {"Rh": [2.61, 3.0, 3.0, 3.07, 3.22, 3.25], "Al": [2.62, 2.62, 2.66, 2.66, 2.7, 2.7, 2.8, 2.8]}, "guest_Voronoi_volume_A3": 14.5, "largest_move_of_the_host_A": 0.29, "guest_Hirshfeld_moment_muB": 0.0, "segregation_energy_eV": 0.01}}], "lowest_form": {"segregation_energy_eV": {"r²SCAN": -1.79, "PBEsol": -1.73, "RPBE": -1.58}, "agreement": "The methods agree on the sign. In r²SCAN, PBEsol and RPBE the boundary binds the guest. They span 0.21 eV, or 12% of the largest."}, "cohesion": {"method": "The cell is parted at a weak cut, though not the weakest, by 13 Å of vacuum, with a dipole correction, and relaxed. The change in the work of separation is the guest's energy on the faces less that in its lowest form at the boundary (Rice and Wang's measure), so a positive one strengthens it and a negative one embrittles it. This is ideal brittle parting, with no plasticity, and it matters only as far as the guest gathers there. r²SCAN relaxed 4 of the potential's forms on the faces.", "lab_check": "Too few measurements could be compared to pass or fail our changes to cohesion in conducting compounds. r²SCAN had the right sign for 0 of 2 guests that mechanical tests find to strengthen NiAl's boundaries, or for 2 of 2 with the guest left where the cut finds it. No other compound was checked.", "with_the_guest_in_its_lowest_form_on_or_just_under_either_face": {"form": "in place of Rh, 1.4 Å beneath the outermost plane of a face that ends in Al, though open to the vacuum", "r²SCAN": {"site_without_the_guest": {"neighbours": "6 Al at a mean 2.52 Å and 5 Rh at a mean 2.98 Å"}, "guest_off_that_site_A": 0.54, "guest_to_neighbours_A": {"Rh": [2.59, 2.96, 2.96], "Al": [2.71, 2.71, 2.74, 2.74, 3.0, 3.0]}, "largest_move_of_the_host_A": 0.19, "guest_Bader_charge_e": 0.61, "guest_Hirshfeld_moment_muB": 0.75, "change_in_work_function_eV": -0.04, "segregation_energy_eV": -1.23}, "PBEsol": {"guest_Hirshfeld_moment_muB": 0.0}, "RPBE": {"guest_Hirshfeld_moment_muB": 0.0}, "change_in_work_of_separation_eV_per_guest": {"r²SCAN": 0.56, "PBEsol": 0.53, "RPBE": 0.6}, "at_this_coverage": {"r²SCAN": {"J_m2": 0.11, "percent_of_the_clean_work": 3.0}}, "agreement": "The methods agree on the sign. In r²SCAN, PBEsol and RPBE it raises the work of this parting, which may not be the easiest. They span 0.07 eV, or 12% of the largest."}, "with_the_guest_left_where_that_cut_finds_it": {"form": "0.7 Å beneath the outermost plane of a face that ends in Al, though open to the vacuum, with one Rh site left empty on the other face", "r²SCAN": {"site_without_the_guest": {"neighbours": "6 Al at a mean 2.50 Å and 4 Rh at a mean 2.96 Å"}, "guest_to_neighbours_A": {"Rh": [2.5, 2.5, 2.51, 2.51], "Al": [2.98, 3.0, 3.11]}, "largest_move_of_the_host_A": 0.13, "guest_Bader_charge_e": 1.13, "guest_Hirshfeld_moment_muB": 0.0, "change_in_work_function_eV": -0.47, "segregation_energy_eV": -0.75}, "PBEsol": {"guest_Hirshfeld_moment_muB": 0.0}, "RPBE": {"guest_Hirshfeld_moment_muB": 0.0}, "change_in_work_of_separation_eV_per_guest": {"r²SCAN": 1.04, "PBEsol": 0.93, "RPBE": 1.13}, "at_this_coverage": {"r²SCAN": {"J_m2": 0.2, "percent_of_the_clean_work": 5.7}}, "agreement": "The methods agree on the sign. In r²SCAN, PBEsol and RPBE it raises the work of this parting, which isn't the easiest. They span 0.20 eV, or 18% of the largest."}}, "structure": {"about": "The lowest form at the boundary, relaxed in r²SCAN, in Å, from the guest outwards. The boundary is normal to z.", "cell": [[8.936, 0.0, 0.0], [0.0, 9.419, 0.0], [0.0, 0.0, 25.427]], "atoms": "Nb 0.00 0.00 0.00; Al 1.56 0.67 -2.12; Al -1.56 0.67 2.12; Al 1.56 0.67 2.12; Al -1.57 0.67 -2.12; Rh 0.00 2.50 1.32; Rh 0.00 2.50 -1.32; Al -1.47 -2.13 1.30; Al 1.47 -2.13 -1.30; Al 1.47 -2.13 1.30; Al -1.47 -2.13 -1.30; Rh 2.99 -0.44 0.00; Rh -2.99 -0.44 0.00; Rh 0.00 -1.20 3.10; Rh 0.00 -1.20 -3.10; Rh -2.97 2.57 1.29; Rh 2.97 2.57 1.29; Rh 2.97 2.57 -1.29; Rh -2.98 2.57 -1.29; Rh 0.00 1.58 4.07; Rh 0.00 1.57 -4.07; Rh -2.99 -1.22 3.09; Rh 2.99 -1.22 -3.09; Rh 2.99 -1.22 3.09; Rh -2.99 -1.22 -3.09; Rh 0.00 -4.05 2.08; Rh 0.00 -4.05 -2.08; Al 1.43 4.37 0.00; Al -1.44 4.37 0.00; Al 1.48 3.47 3.05; Al -1.48 3.47 3.06; Al 1.48 3.47 -3.06; Al -1.49 3.47 -3.06; Al 4.47 0.65 -1.93; Al -4.47 0.65 1.93; Al 4.46 -2.15 -1.30; Al -4.47 -2.15 1.30; Al -1.49 -0.30 4.97; Al 1.49 -0.30 4.97; Al 1.49 -0.30 -4.97; Al -1.49 -0.30 -4.97; Rh 2.99 1.57 -4.05; Rh -2.99 1.57 4.05; Rh 2.99 1.57 4.05; Rh -2.99 1.57 -4.05; Al 1.49 -3.15 3.97; Al -1.49 -3.15 3.97; Al 1.48 -3.15 -3.97; Al -1.49 -3.15 -3.97; Rh 2.97 -4.05 -2.07; Rh -2.97 -4.05 2.07; Rh 2.97 -4.06 2.07; Rh -2.98 -4.06 -2.07; Al 4.47 4.40 0.00; Rh 0.00 -2.21 5.88; Rh 0.00 -2.21 -5.88; Al -4.47 3.46 3.05; Al 4.47 3.47 -3.05; Al 1.49 2.50 5.90; Al -1.49 2.50 5.90; Al 1.49 2.50 -5.90; Al -1.49 2.50 -5.90; Rh 0.00 4.40 4.97; Rh 0.00 4.40 -4.97; Al 4.47 -0.30 4.97; Al 4.47 -0.30 -4.97; Al 4.47 -3.17 -3.97; Al 4.47 -3.17 3.97; Rh 0.00 0.61 6.87; Rh 0.00 0.61 -6.87; Rh 2.98 -2.21 5.87; Rh -2.98 -2.21 5.87; Rh 2.98 -2.21 -5.88; Rh -2.98 -2.21 -5.88; Rh 2.98 4.39 -4.97; Rh 2.98 4.39 4.96; Rh -2.98 4.39 4.96; Rh -2.98 4.39 -4.96; Rh 2.98 0.61 6.87; Rh 2.98 0.60 -6.87; Rh -2.98 0.61 6.87; Rh -2.98 0.61 -6.87; Al 4.47 2.50 5.91; Al 4.47 2.50 -5.91; Al 1.49 -1.31 7.77; Al -1.49 -1.31 7.77; Al 1.49 -1.31 -7.77; Al -1.49 -1.31 -7.77; Al 1.49 -4.09 6.85; Al -1.49 -4.09 6.85; Al 1.49 -4.09 -6.85; Al -1.49 -4.09 -6.85; Rh 0.00 3.43 7.77; Rh 0.00 3.43 -7.77; Rh 2.98 3.43 7.77; Rh -2.98 3.43 7.77; Rh 2.98 3.43 -7.77; Rh -2.98 3.43 -7.77; Al 1.49 1.55 8.75; Al -1.49 1.55 8.75; Al 1.49 1.55 -8.76; Al -1.49 1.55 -8.76; Al 4.47 -1.31 7.77; Al 4.47 -1.31 -7.77; Al 4.47 -4.09 6.85; Al 4.47 -4.09 -6.85; Rh 0.00 -3.15 8.70; Rh 0.00 -3.15 -8.70; Rh 0.00 -0.40 9.66; Rh 0.00 -0.40 -9.66; Rh 2.98 -3.15 8.70; Rh -2.98 -3.15 8.70; Rh 2.98 -3.15 -8.70; Rh -2.98 -3.15 -8.70; Al 4.47 1.55 8.75; Al 4.47 1.55 -8.76; Rh 2.98 -0.40 9.66; Rh -2.98 -0.40 9.66; Rh 2.98 -0.40 -9.66; Rh -2.98 -0.40 -9.66; Al 1.49 4.36 9.66; Al -1.49 4.36 9.66; Al 1.49 4.36 -9.67; Al -1.49 4.36 -9.67; Rh 0.00 2.46 10.64; Rh 0.00 2.46 -10.64; Al 1.49 -2.27 10.78; Al -1.49 -2.27 10.78; Al 1.49 -2.27 -10.78; Al -1.49 -2.27 -10.78; Rh 2.98 2.46 10.64; Rh -2.98 2.46 10.64; Rh 2.98 2.46 -10.64; Rh -2.98 2.46 -10.64; Al 4.47 4.36 9.66; Al 4.47 4.36 -9.67; Al 1.49 0.57 11.41; Al -1.49 0.57 11.41; Al 1.49 0.57 -11.41; Al -1.49 0.57 -11.41; Al 4.47 -2.27 10.78; Al 4.47 -2.27 -10.78; Rh 0.00 -4.18 11.42; Rh 0.00 -4.18 -11.42; Al 4.47 0.57 11.41; Al 4.47 0.57 -11.41; Rh 2.98 -4.18 11.42; Rh -2.98 -4.18 11.42; Rh 2.98 -4.18 -11.42; Rh -2.98 -4.18 -11.42; Rh 0.00 -1.15 12.71; Rh 2.98 -1.15 12.71; Rh -2.98 -1.15 12.71; Al 1.49 3.41 12.71; Al -1.49 3.41 12.71; Al 4.47 3.41 12.71"}, "run_times": ["relaxations with the learned potential PET-MAD, which propose the guest's sites, 3 runs (128 to 156 atoms): 39 to 115 s each on 16 vCPUs (AMD EPYC, Intel Xeon).", "r²SCAN relaxation, 9 runs (128 to 156 atoms): 104 to 987 s each on 8 vCPUs (AMD EPYC, Intel Xeon).", "r²SCAN single point, with a search for lower electronic states, in the DFT code, 6 runs (128 to 156 atoms): 27 to 136 s each on one H100.", "r²SCAN single point, with a search for lower electronic states, in the DFT code, 6 runs (128 to 156 atoms): 591 to 1,611 s each on 16 vCPUs (AMD EPYC, AMD EPYC 9755, Intel Xeon, Intel Xeon 6975P-C).", "PBEsol stresses of the perfect crystal, for its lattice, in the DFT code (2 atoms): 10 s on 16 vCPUs (AMD EPYC).", "PBEsol single point, with a search for lower electronic states, in the DFT code, 5 runs (128 to 156 atoms): 21 to 43 s each on one H100.", "RPBE stresses of the perfect crystal, for its lattice, in the DFT code (2 atoms): 8 s on 16 vCPUs (AMD EPYC).", "RPBE single point, with a search for lower electronic states, in the DFT code, 4 runs (128 to 156 atoms): 25 to 61 s each on one H100.", "RPBE single point, with a search for lower electronic states, in the DFT code, 3 runs (128 to 156 atoms): 17 to 36 s each on one H200.", "PBEsol single point, with a search for lower electronic states, in the DFT code, 2 runs (156 atoms): 23 to 37 s each on one H200.", "r²SCAN relaxation (156 atoms): 18 s on one H200.", "r²SCAN relaxation, 3 runs (156 atoms): 263 to 1,274 s each on 16 vCPUs (AMD EPYC, Intel Xeon).", "r²SCAN relaxation, 5 runs (156 atoms): 15 to 34 s each on one H100.", "r²SCAN single point, with a search for lower electronic states, in the DFT code (156 atoms): 58 s on one H200."]}